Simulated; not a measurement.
{"formula": "KNdP4O12", "space_group": "C2/c", "property": "effective masses", "method": {"name": "r²SCAN without spin–orbit coupling or phonons, as the bare bands' conductivity masses, averaged over each edge's carriers at 300 K", "program": "Our DFT code and BoltzTraP2 26.3.1"}, "notes": ["A carrier's mass is the harmonic mean over directions.", "The distance to the next band is the least at one k-point, among the states within 0.1 eV of the edge.", "Real 4f levels, which are left out, can lie within the gap, and then take the place of a band edge.", "Values are capped at 50 mₑ. A heavier mass is only rough, and the interpolation's noise can make it far too light.", "The remaining notes are on the crystal's structure and ground state.", "Nd is calculated as trivalent, with its 4f electrons held in the core, so their moment and levels are left out. Its PAW file is pslibrary's, regenerated with an added f projector that was set by agreement with VASP.", "The gap in r²SCAN is usually too narrow, but the 4f levels that are left out, above all Pr's and Tb's, can really lie inside a wide gap, and make the real one narrower still."], "caution": "Some of these results are doubtful; see the notes after them.", "values": {"electron_mass_mₑ": 0.53, "electron_masses_by_direction_mₑ": {"along b": 0.5, "at 10° from a": 0.53, "at 10° from the normal to the ab plane": 0.57}, "electron_density_of_states_mass_mₑ": 0.53, "effective_density_of_conduction_states_at_300_K_per_cm3": 9.6e+18, "conduction_bottom_at": "Γ", "distance_to_the_next_conduction_band_eV": 0.27, "hole_mass_mₑ": 6.7, "hole_masses_by_direction_mₑ": {"along c": 2.4, "normal to the bc plane": "over 50", "along b": "over 50"}, "hole_density_of_states_mass_mₑ": 8.5, "effective_density_of_valence_states_at_300_K_per_cm3": 6.2e+20, "valence_top_at": "Γ", "distance_to_the_next_valence_band_eV": 0.04}, "structure": {"cell": {"a": 7.905, "b": 12.461, "c": 10.651, "beta": 110.46}, "sites": [["K", "4e", 0, 0.1839, 0.25], ["Nd", "4e", 0, 0.88, 0.25], ["P", "8f", 0.0417, 0.3291, 0.0008], ["P", "8f", 0.2161, 0.4776, 0.441], ["O", "8f", 0.061, 0.245, 0.5953], ["O", "8f", 0.0702, 0.4272, 0.9151], ["O", "8f", 0.0907, 0.3743, 0.426], ["O", "8f", 0.1544, 0.0151, 0.4185], ["O", "8f", 0.2093, 0.298, 0.1127], ["O", "8f", 0.2185, 0.0243, 0.6733]], "relaxed_in": "r²SCAN", "starting_structure": "a measured one from the Crystallography Open Database"}, "ground_state": {"method": "r²SCAN", "program": "our DFT code", "energy_above_hull_meV_per_atom": 0, "magnetic_order_without_4f_moments": "none"}, "notes_on_the_results": {"notes": ["Holes, whose edge lies at Γ: 2.42 mₑ along c, 53 normal to the bc plane and 58 along b, with a harmonic mean of 6.66. Their density-of-states mass, with all bands and valleys, is 8.52 mₑ. At the edge's own wavevector, the next band lies 0.22 eV lower. Among the states within 0.1 eV of the edge, that vertical distance falls to about 0.04 eV."], "on_the_method": {"known_error": "We have no test on bands as narrow as its holes', whose masses depend strongly on the functional, and whose real carriers often hop as small polarons."}}, "run_times": {"this_property": ["Our DFT code, r²SCAN single point with band energies, 5 runs (36 atoms, 3×3×3 k-mesh): from 13 s (bands at 42 k-points) to 65 s (bands at 320 k-points) on 16 vCPUs, summing to 3.0 min.", "BoltzTraP2, band interpolation and Boltzmann transport (36 atoms, 8 bands, 554 irreducible k-points): 5 s on 4 vCPUs (AMD EPYC).", "Together these used 48 vCPU-minutes."]}}